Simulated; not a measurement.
{"material": "amorphous SiO₂/largely crystalline HfO₂ with an oxide layer of 75% La and 25% Ba", "family": "dipole layers between amorphous silica and largely crystalline hafnia", "design": {"dopant": "La", "codopant": "Ba", "share": 25}, "added_cations_1e14_per_cm2": {"Ba": 1.81, "La": 5.44}, "method": "Learned potentials made this structure. NEP89 quenched the two films, and PET-MAD relaxed them, and then, with every mass set to 25 u, melted the middle of the stack at 5000 K, held it at 3200 K for 4.5 ps, cooled it to 1400 K in 9 ps and then to 100 K, and relaxed it. r²SCAN at 500 eV (PAW, Γ point, dipole correction) then relaxed it for up to 12 steps, towards 0.12 eV/Å. Atoms tagged 0 stayed where the potentials put them, and those tagged 2 moved as one body. The undoped stacks' and crystalline oxides' values were calculated beforehand in the DFT code, with the same PAW files. A threshold shift is the vacuum step of a blank, which is the same stack with a layer of HfO₂, less this stack's.", "check_against_measurements": "This method missed its check: for six elements, differences between mean shifts were 0.32 V off, where 0.25 was allowed and predicting no change gives 0.44. That supports a large change's direction, and not its size. The other quantities are unchecked. No measured shift was compared for Ba.", "limits": "There is no silicon channel, gate metal or fixed charge, and the layer was put at the interface by hand. The potentials have no explicit long-range electrostatics. PET-MAD's energies favour large dipoles more than r²SCAN's do, so it probably exaggerates differences between layers. The slab's free faces can set its gap. The melt's height is fixed by an assumed volume for each oxide, which the added thickness mostly repeats.", "note": "This is one small glass. Its step scatters from glass to glass by 0.6 to 1.2 V, depending on the layer, so only the mean of many is a prediction. A state's shares are as the DFT code divides it among the atoms, and another division would give other shares.", "zero_of_the_shifts": "The blank only adds HfO₂ to HfO₂, which should shift nothing, yet its vacuum step lies 0.26 ± 0.05 V from that of the stack with no layer, for an unknown cause. So the zero of these shifts is unsure by about that much, and those from the blank were mostly more negative than the measured ones.", "threshold_shift_of_all_cells_V": {"mean": -0.888, "standard_error": 0.074, "cells": 128, "mean_from_the_stack_with_no_layer": -0.624}, "r2SCAN": {"vacuum_step_hafnia_less_silica_eV": -2.529, "slab_gap_eV": 3.207, "highest_filled_state_shares": {"O": 0.94, "Si": 0.04, "Hf": 0.0, "La": 0.02, "Ba": 0.0}, "lowest_empty_state_shares": {"O": 0.39, "Si": 0.0, "Hf": 0.61, "La": 0.0, "Ba": 0.0}, "threshold_shift_V": 0.907, "largest_force_left_eV_per_angstrom": 0.064, "dopants": {"Ba": {"effective_coordination_number": 5.9, "oxygen_bond_angstrom": 2.721, "share_of_its_oxygens_on_Si": 0.58, "share_of_its_oxygens_on_Hf": 0.33}, "La": {"effective_coordination_number": 5.56, "oxygen_bond_angstrom": 2.438, "share_of_its_oxygens_on_Si": 0.58, "share_of_its_oxygens_on_Hf": 0.29}}, "Si_O_Si_bridges": 43, "oxygens_on_one_Si": 10, "O_O_bonds": 0}, "structure_from_the_learned_potentials": {"cell_angstrom": [10.5, 10.5, 30.0], "elements": "O Si O Si O O O Si Si Si Si O O O O O O O Si O O O O O O O O Si Si O O O Si Si Si Si O O O O O Si O Si Si O O Si O O O Si Si Si O O Si O O O O O O O O O O Si Si O O Si O O O O Hf O Hf O Hf O O O O O O O Hf O O O O Hf O Hf Hf Hf Hf Hf O O O O O O O O Hf Hf O O O O O O O O Hf Hf O O Hf O Hf O O Hf O Hf O Hf O O Hf O Hf O Hf Hf O Hf O O O La O O O La O La O La O La Ba O La O O Ba O", "tags": "1110001101110111100011001101110100101100111100011110000000010000010000011221121111111212211212212211222212111121112221121222222221121121221211221111111111111111111", "positions_angstrom": [[0.33, 2.907, 13.675], [6.809, 8.842, 13.024], [6.27, 2.852, 9.628], [8.991, 2.382, 6.586], [5.299, 9.043, 7.485], [9.316, 6.219, 5.5], [10.06, 0.173, 11.855], [8.582, 0.768, 11.871], [4.609, 7.704, 8.068], [3.946, 9.753, 13.268], [1.293, 8.756, 14.013], [1.782, 10.376, 10.441], [9.418, 9.768, 7.848], [8.448, 2.079, 12.823], [7.102, 5.365, 9.995], [1.117, 8.709, 12.393], [4.437, 4.894, 9.861], [3.86, 3.095, 8.373], [1.38, 1.75, 6.945], [6.755, 5.609, 5.492], [5.772, 4.069, 11.9], [4.58, 7.675, 9.686], [10.026, 8.776, 5.499], [5.055, 3.831, 6.234], [5.465, 9.385, 13.881], [8.232, 1.214, 10.381], [8.08, 2.36, 7.94], [4.706, 7.724, 11.312], [0.402, 4.831, 10.788], [8.867, 4.612, 13.568], [10.437, 7.407, 7.698], [7.65, 7.905, 13.985], [5.292, 5.45, 6.166], [2.692, 6.386, 6.517], [2.702, 1.018, 9.725], [8.342, 5.941, 9.126], [4.304, 6.435, 12.165], [9.8, 5.654, 9.875], [0.071, 2.704, 6.858], [8.96, 0.892, 5.882], [1.83, 4.457, 9.929], [0.597, 9.622, 11.173], [10.001, 3.53, 11.256], [9.526, 3.333, 12.826], [9.948, 10.167, 6.349], [8.339, 5.241, 7.685], [8.464, 3.611, 5.667], [7.302, 1.695, 9.17], [1.076, 5.375, 12.154], [2.961, 8.81, 14.219], [7.523, 10.239, 12.56], [4.161, 2.634, 6.851], [5.199, 0.071, 8.0], [8.218, 5.172, 6.066], [0.951, 0.298, 6.347], [2.693, 2.35, 6.18], [10.4, 7.28, 6.067], [2.547, 5.174, 7.61], [3.906, 0.121, 8.978], [10.304, 8.692, 10.103], [8.208, 7.57, 8.967], [5.4, 6.366, 7.533], [3.919, 6.022, 5.483], [6.625, 0.3, 8.708], [1.715, 1.569, 8.508], [3.122, 2.127, 10.803], [4.995, 1.237, 6.874], [9.597, 8.398, 8.697], [3.162, 4.442, 8.938], [3.12, 7.67, 7.411], [1.366, 6.71, 5.665], [5.935, 4.275, 10.325], [0.225, 2.81, 16.641], [1.852, 9.71, 24.513], [1.854, 6.212, 24.517], [0.05, 4.453, 18.734], [4.257, 4.651, 20.318], [1.851, 2.709, 24.513], [6.638, 9.743, 18.646], [8.1, 3.005, 20.275], [4.147, 0.79, 20.401], [3.158, 6.499, 19.804], [3.016, 9.449, 20.331], [5.442, 6.219, 20.917], [8.005, 0.922, 18.928], [4.258, 4.462, 22.504], [8.37, 6.18, 20.132], [9.507, 4.468, 22.502], [3.003, 7.961, 24.089], [5.246, 8.251, 18.61], [0.08, 0.997, 18.58], [9.511, 7.96, 22.504], [7.394, 2.918, 17.239], [3.0, 0.96, 24.086], [6.778, 0.963, 22.7], [1.467, 5.976, 18.818], [0.417, 9.71, 22.984], [5.668, 6.212, 22.988], [4.438, 7.929, 20.37], [9.518, 7.804, 20.3], [9.504, 0.966, 22.501], [1.532, 4.462, 22.699], [9.544, 9.714, 24.452], [9.542, 2.714, 24.453], [5.341, 4.262, 18.709], [9.545, 6.212, 24.459], [8.728, 0.733, 15.758], [0.344, 6.145, 20.857], [1.546, 9.833, 18.992], [9.426, 4.568, 20.403], [6.782, 4.463, 22.698], [2.025, 5.752, 16.981], [2.482, 9.512, 17.395], [5.368, 0.993, 18.81], [4.254, 0.961, 22.503], [7.105, 6.211, 24.516], [4.295, 9.713, 24.461], [0.649, 7.469, 14.711], [9.074, 1.852, 17.189], [8.249, 0.962, 24.085], [10.451, 9.822, 20.762], [4.295, 6.209, 24.457], [8.254, 7.961, 24.088], [1.537, 7.961, 22.697], [3.0, 4.459, 24.087], [7.101, 2.714, 24.514], [6.785, 7.96, 22.699], [5.664, 2.713, 22.987], [7.103, 9.71, 24.514], [9.474, 1.143, 20.384], [5.581, 9.74, 20.819], [5.665, 9.711, 22.988], [0.155, 2.675, 20.834], [8.303, 8.746, 19.053], [0.415, 2.712, 22.984], [2.444, 1.26, 19.497], [8.252, 4.462, 24.087], [1.529, 0.961, 22.697], [1.499, 2.732, 18.352], [0.417, 6.213, 22.988], [5.129, 2.695, 20.809], [6.539, 2.665, 19.019], [4.26, 7.967, 22.506], [4.291, 2.711, 24.456], [5.611, 3.849, 14.75], [4.156, 4.522, 16.348], [3.972, 9.135, 11.778], [5.116, 6.493, 15.56], [0.686, 10.078, 14.686], [4.451, 8.44, 16.301], [0.552, 7.899, 18.891], [3.296, 4.067, 12.189], [2.528, 4.131, 19.427], [0.677, 5.175, 14.674], [6.465, 9.712, 16.733], [1.759, 1.646, 14.965], [9.09, 8.76, 15.946], [2.656, 4.075, 14.45], [6.471, 5.582, 13.672], [2.839, 2.517, 16.973], [3.678, 0.782, 13.633], [6.412, 1.492, 14.722], [6.298, 8.014, 11.727]]}, "structure_after_r2SCAN": {"cell_angstrom": [10.5, 10.5, 30.0], "elements": "O Si O Si O O O Si Si Si Si O O O O O O O Si O O O O O O O O Si Si O O O Si Si Si Si O O O O O Si O Si Si O O Si O O O Si Si Si O O Si O O O O O O O O O O Si Si O O Si O O O O Hf O Hf O Hf O O O O O O O Hf O O O O Hf O Hf Hf Hf Hf Hf O O O O O O O O Hf Hf O O O O O O O O Hf Hf O O Hf O Hf O O Hf O Hf O Hf O O Hf O Hf O Hf Hf O Hf O O O La O O O La O La O La O La Ba O La O O Ba O", "tags": "1110001101110111100011001101110100101100111100011110000000010000010000011221121111111212211212212211222212111121112221121222222221121121221211221111111111111111111", "positions_angstrom": [[0.389, 2.877, 13.588], [6.889, 8.834, 12.957], [6.279, 2.829, 9.629], [8.991, 2.382, 6.586], [5.299, 9.043, 7.485], [9.316, 6.219, 5.5], [10.105, 0.132, 11.854], [8.64, 0.748, 11.802], [4.609, 7.704, 8.068], [4.033, 9.754, 13.214], [1.4, 8.728, 13.954], [1.808, 10.357, 10.426], [9.418, 9.768, 7.848], [8.494, 2.056, 12.754], [7.108, 5.354, 9.999], [1.192, 8.665, 12.343], [4.451, 4.89, 9.843], [3.86, 3.095, 8.373], [1.38, 1.75, 6.945], [6.755, 5.609, 5.492], [5.773, 4.049, 11.872], [4.592, 7.66, 9.678], [10.026, 8.776, 5.499], [5.055, 3.831, 6.234], [5.555, 9.389, 13.818], [8.313, 1.201, 10.315], [8.08, 2.36, 7.94], [4.739, 7.719, 11.289], [0.404, 4.836, 10.764], [8.897, 4.567, 13.525], [10.437, 7.407, 7.698], [7.76, 7.929, 13.918], [5.292, 5.45, 6.166], [2.692, 6.386, 6.517], [2.707, 1.013, 9.712], [8.342, 5.941, 9.126], [4.31, 6.451, 12.153], [9.8, 5.671, 9.874], [0.071, 2.704, 6.858], [8.96, 0.892, 5.882], [1.834, 4.467, 9.924], [0.634, 9.589, 11.149], [10.014, 3.52, 11.195], [9.573, 3.306, 12.764], [9.948, 10.167, 6.349], [8.339, 5.241, 7.685], [8.464, 3.611, 5.667], [7.317, 1.684, 9.159], [1.051, 5.373, 12.144], [3.066, 8.777, 14.144], [7.552, 10.229, 12.45], [4.161, 2.634, 6.851], [5.199, 0.071, 8.0], [8.218, 5.172, 6.066], [0.951, 0.298, 6.347], [2.693, 2.35, 6.18], [10.4, 7.28, 6.067], [2.547, 5.174, 7.61], [3.906, 0.121, 8.978], [10.317, 8.67, 10.099], [8.208, 7.57, 8.967], [5.4, 6.366, 7.533], [3.919, 6.022, 5.483], [6.625, 0.3, 8.708], [1.715, 1.569, 8.508], [3.123, 2.12, 10.792], [4.995, 1.237, 6.874], [9.597, 8.398, 8.697], [3.162, 4.442, 8.938], [3.12, 7.67, 7.411], [1.366, 6.71, 5.665], [5.941, 4.258, 10.3], [0.351, 2.982, 16.513], [2.011, 9.876, 24.326], [2.012, 6.379, 24.33], [0.198, 4.64, 18.566], [4.429, 4.812, 20.124], [2.01, 2.876, 24.327], [6.793, 9.903, 18.464], [8.269, 3.177, 20.089], [4.305, 0.949, 20.213], [3.361, 6.656, 19.582], [3.198, 9.591, 20.131], [5.612, 6.373, 20.743], [8.148, 1.078, 18.782], [4.416, 4.629, 22.317], [8.551, 6.364, 19.925], [9.666, 4.634, 22.316], [3.162, 8.127, 23.902], [5.447, 8.381, 18.445], [0.232, 1.121, 18.406], [9.67, 8.126, 22.317], [7.54, 3.037, 17.064], [3.158, 1.127, 23.899], [6.937, 1.129, 22.513], [1.636, 6.13, 18.652], [0.576, 9.877, 22.797], [5.827, 6.378, 22.801], [4.616, 8.081, 20.186], [9.699, 7.985, 20.107], [9.663, 1.133, 22.314], [1.691, 4.629, 22.512], [9.702, 9.881, 24.265], [9.7, 2.881, 24.267], [5.498, 4.405, 18.527], [9.704, 6.378, 24.272], [8.917, 0.838, 15.612], [0.512, 6.314, 20.687], [1.722, 9.99, 18.81], [9.578, 4.746, 20.216], [6.941, 4.63, 22.511], [2.175, 5.88, 16.837], [2.667, 9.699, 17.226], [5.516, 1.143, 18.626], [4.412, 1.128, 22.317], [7.263, 6.378, 24.33], [4.453, 9.879, 24.274], [0.732, 7.461, 14.669], [9.219, 1.972, 17.024], [8.408, 1.129, 23.898], [10.623, 9.982, 20.609], [4.453, 6.376, 24.27], [8.412, 8.128, 23.901], [1.696, 8.128, 22.511], [3.159, 4.626, 23.901], [7.26, 2.88, 24.328], [6.943, 8.127, 22.513], [5.823, 2.88, 22.8], [7.262, 9.877, 24.327], [9.642, 1.301, 20.202], [5.751, 9.905, 20.647], [5.824, 9.877, 22.802], [0.32, 2.835, 20.643], [8.481, 8.942, 18.889], [0.573, 2.879, 22.798], [2.57, 1.408, 19.395], [8.41, 4.629, 23.9], [1.687, 1.128, 22.51], [1.623, 2.883, 18.232], [0.575, 6.379, 22.801], [5.305, 2.853, 20.635], [6.7, 2.815, 18.836], [4.418, 8.134, 22.32], [4.45, 2.878, 24.269], [5.674, 3.875, 14.652], [4.252, 4.581, 16.203], [4.055, 9.164, 11.722], [5.266, 6.548, 15.439], [0.817, 10.062, 14.623], [4.621, 8.498, 16.16], [0.721, 8.063, 18.71], [3.309, 4.079, 12.141], [2.683, 4.292, 19.278], [0.708, 5.152, 14.626], [6.624, 9.852, 16.566], [1.85, 1.65, 14.883], [9.232, 8.832, 15.833], [2.698, 4.055, 14.398], [6.556, 5.612, 13.546], [2.949, 2.566, 16.891], [3.768, 0.771, 13.618], [6.514, 1.544, 14.58], [6.343, 7.955, 11.707]]}, "run_times": ["melt and quench of 2 cells with the learned potential PET-MAD, 64 runs (163 atoms): 2,052 to 6,384 s each on 4 vCPUs (AMD EPYC, Intel Xeon).", "r²SCAN relaxation, 128 runs (163 atoms): 150 to 1,364 s each on 16 vCPUs (AMD EPYC, Intel Xeon).", "HSE06 single point, 4 runs (163 atoms): 572 to 714 s each on 16 vCPUs (AMD EPYC)."]}